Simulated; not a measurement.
{"formula": "Rb2LiNbSe4", "space_group": "Fddd", "property": "refractive index and optical absorption", "method": {"name": "r²SCAN+rVV10 by independent particles, moved to HSE06's gap, without excitons, local fields, phonons or spin–orbit coupling", "program": "dft", "known_error": "In our tests on 54 crystals with direct gaps over 1.2 eV, it missed the refractive index measured below the gap by 3% on average, while Abbe numbers were about a quarter too high, and absorption near the edge was often only half the measured."}, "notes": ["The onsets share the error of HSE06's gap. In our tests on 150 semiconductors to which it gave 1 to 4 eV, HSE06 missed the measured gap by 0.3 eV on average, and was up to about 1 eV too narrow in ionic ones.", "The remaining notes are on the crystal's structure and ground state.", "The gap in r²SCAN+rVV10 is typically 20 to 30% too narrow, by our tests."], "values": {"refractive_index_at_long_wavelengths": 2.22, "electronic_permittivity": 4.95, "refractive_index_at_589_nm": 2.45, "refractive_index_at_589_nm_by_polarisation": {"along a": 2.52, "along b": 2.44, "along c": 2.38}, "birefringence_at_long_wavelengths": 0.074, "birefringence_at_589_nm": 0.137, "abbe_number": null, "onset_of_direct_absorption_at_1_per_μm_eV": 2.58, "onset_above_band_gap_eV": 0.11, "onset_of_direct_absorption_at_10_per_μm_eV": 2.89, "direct_absorption_at_589_nm_per_μm": 0, "efficiency_of_an_ideal_solar_cell_0.5_μm_thick_by_direct_absorption_percent": 10.6}, "structure": {"origin_choice": 2, "cell": {"a": 6.035, "b": 13.638, "c": 24.532}, "sites": [["Rb", "16g", 0.125, 0.125, 0.3026], ["Li", "8a", 0.125, 0.125, 0.125], ["Nb", "8b", 0.125, 0.125, 0.625], ["Se", "32h", 0.1104, 0.273, 0.82]], "relaxed_in": "r²SCAN+rVV10", "starting_structure": "a calculated one from the Alexandria database"}, "ground_state": {"method": "r²SCAN+rVV10", "program": "dft", "energy_above_hull_meV_per_atom": 23, "magnetic_order": "none"}, "notes_on_the_results": {"notes": ["Every transition is moved up by 0.51 eV, which makes the least direct gap 2.53 eV, as in HSE06. The band gap in HSE06 is 2.46 eV, and without phonons nothing is absorbed between the two.", "The transition across r²SCAN+rVV10's least direct gap, at Γ, is weak: its Kane energy 2|p|²/m is 0.01 eV, as a mean over polarisations (0.04 along a, 0.00 along b and 0.00 along c). That is summed over the 2 transitions within about 0.03 eV of the lowest. The first transition at that point whose mean Kane energy is 1 eV or more lies 1.43 eV higher.", "Some polarisation reaches 1 per μm at 2.56 eV, and at 2.92 eV all of them do, a spread of 0.36 eV. By axis, it is first reached at 2.56 eV along a, 2.80 eV along b and 2.92 eV along c.", "Up to 10 eV, the mean ε₂, smoothed by 0.1 eV, has peaks of 5.1 at 3.5 eV, 5.4 at 4.2 eV, 5.0 at 5.8 eV and 3.7 at 7.6 eV.", "The mean index rises by 0.3327 from 656 to 486 nm, for an Abbe number of 4.4, which doesn't count, since the crystal absorbs at or near those wavelengths.", "Sunlight (AM1.5G) offers 6.7 mA/cm² above the band gap of 2.46 eV, of which a film 500 nm thick on a mirror, with no reflection at its front, absorbs 5.3 by direct transitions. With only the radiative loss of a perfect absorber with that gap, a film's efficiency would be 10.6%.", "The remaining notes are on the crystal's structure and ground state.", "The crystal lies 23 meV per atom above another structure of this formula, one built by analogy with a form of Cs₂LiNbSe₄, in space group Fddd too but with its atoms arranged differently."]}, "run_times": {"this_property": ["HSE06 single point with band energies (16 atoms, 24 k-points, bands at 2 k-points): 24 s on 32 vCPUs (AMD EPYC).", "r²SCAN+rVV10 single point with independent-particle optics (16 atoms, 40 k-points, 196 bands, k·p interpolation between the k-points): 97 s on 4 vCPUs (Intel Xeon).", "r²SCAN+rVV10 single point with independent-particle optics (16 atoms, 40 k-points, 1 k-point for the optics, 41 empty bands): 72 s on 4 vCPUs (Intel Xeon).", "Together these used 24 vCPU-minutes."]}}